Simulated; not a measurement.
{"material": "A free film of rutile (P4₂/mnm) SnO2 with (100) faces, 6 layers of cations thick, at -2% biaxial strain, bare", "series": ["A free film of rutile (P4₂/mnm) SnO2 with (100) faces, 6 layers of cations thick, bare. What changes is the strain.", "A free film of a compound in the phase rutile (P4₂/mnm) with (100) faces, 6 layers of cations thick, at -2% biaxial strain, bare. What changes is the compound."], "method": "Plane-wave PAW DFT in VASP 6.6.1, with static nuclei and a 600 eV cutoff, on a neutral periodic film of Sn6O12 with 14 Å of vacuum and a dipole correction. It was cut from the crystal's r²SCAN+rVV10 structure (indexed on a cell of 4.748, 4.748 and 3.201 Å at 90.0°, 90.0° and 90.0°), with a face of 3.137 × 4.653 Å at 90.0°. Energies are on a 5×2 k-mesh that is shifted off Γ. Levels are on a 6×4 one with Γ, which can miss a band's edge, and so are HSE06's energies, as differences from r²SCAN+rVV10's. One-shot HSE06 is HSE06's energy and levels on r²SCAN+rVV10's orbitals, without self-consistency. There is no vibrational energy, substrate or electrode. The learned potential PET-MAD, with an electrostatic term of ours, relaxed 134 arrangements of a face on 1 cut between the layers of cations, with the inside held, and then 10 whole films. With its steps, r²SCAN+rVV10 relaxed 1 structure. No larger cell was searched, and no other phase unless the film fell into it. Every atom was free, with no symmetry. The other functionals' values are single points on that structure and on its crystal's. By our own marks, a film keeps its phase if at most a twentieth of its middle layers' bonds break, as few are new, and as vectors they lie within 0.35 Å of the crystal's on average. A bond that moves by over 1.2 Å counts as broken.", "known_errors": ["r²SCAN+rVV10's bare surface energies, as means over Wulff shapes, against 17 measured on oxides, nearly all by calorimetry on powders: 28% off on average (our mark is 25%), and 7 are too large in size; the changes between them are 79% off (mark 50%), and 37 of 49 go the right way. This missed our marks. The measurements disagree too: monoclinic ZrO2 has 3.45 J/m² by its heat of solution (Radha et al., 2009), and 1.93 by that of adsorbing water (Drazin and Castro, 2015).", "r²SCAN+rVV10's shifts of the outer atoms, against 18 from diffraction on TiO2, Al2O3, MgO and ZnO: 64% off on average (our mark is 40%), and 12 are too large in size; 16 of 18 have the right sign. This missed our marks.", "The crystals' ionisation energies in HSE06, one-shot or self-consistent, against 9 from photoemission on oxides and GaN: 7% off on average (our mark is 10%), and 3 are too large in size; the changes between them are 71% off (mark 50%), and 24 of 27 go the right way. This missed our marks.", "A search with twice the effort, from another seed, found a lower form, by over 0.02 J/m², in 0 of 40 bare films that keep their phase. The largest gain was 0.00 J/m², or 0% of their mean surface energy.", "The records give the forms so found, but a film with no such start may have missed as much.", "In PBEsol, Quantum ESPRESSO's energies for each area differ from VASP's by 1.1% on average, in 82 of our bare films.", "On average over the 16 of our bare SnO2 films that had both, one-shot HSE06 differs from self-consistent HSE06 by 1.1% in the energy for each area, +0.05 eV (+0.6%) in the ionisation energy and +0.01 eV (+0.5%) in the gap."], "thickness_at_the_crystal's_density_nm": 1.46, "r²SCAN+rVV10_phase": "Of the 18 bonds that its middle has as cut, it has broken 0, and it has made 0 new. As vectors they lie 0.02 Å from the crystal's. The coordination there is 6.0. So it keeps its phase.", "energies": {"about": "The film's energy over that of its crystal under the same strain, for the area of its two faces, so it's their mean.", "surface_energy_J_per_m2": {"r²SCAN+rVV10": 1.653, "r²SCAN": 1.421, "PBEsol": 1.231, "LDA": 1.51, "one-shot HSE06": 1.309, "HSE06": 1.292, "spread_as_percent_of_the_main_value": 26}, "the_compound's_usual_phase": "rutile (P4₂/mnm)", "the_film's_energy_over_that_phase's_crystal_meV_per_cation": {"r²SCAN+rVV10": 528.0, "r²SCAN": 461.7, "PBEsol": 406.5, "LDA": 474.3, "one-shot HSE06": 420.1, "HSE06": 416.1}, "its_own_crystal's_part_of_that_meV_per_cation": {"r²SCAN+rVV10": 26.2, "r²SCAN": 30.2, "PBEsol": 32.7, "LDA": 15.9, "one-shot HSE06": 22.6, "HSE06": 23.8}}, "r²SCAN+rVV10_stress": {"about": "The film's stress beyond its crystal's, as the mean of its two faces. It's positive where a face would shrink, and x is along the cell's first axis.", "surface_stress_N_per_m": {"xx": 4.84, "yy": 0.43, "xy": 0.0}, "the_crystal's_own_GPa": {"xx": -8.08, "yy": -3.23, "xy": 0.01}}, "levels_eV": {"the_top's_vacuum_over_the_bottom's": {"r²SCAN+rVV10": 0.0, "r²SCAN": 0.0, "PBEsol": 0.0, "LDA": 0.0, "HSE06": 0.0}, "about_the_edges": "Against the vacuum beside each face. The film's own edges are its last filled and first empty levels, wherever in the film they lie. The crystal's edges are those of the bulk, placed by the mean potential at the middle layers' cations, so they leave out surface states and confinement.", "the_film's_own_edges": {"r²SCAN+rVV10": {"top": {"ionisation_energy": 8.53, "electron_affinity": 6.23}, "bottom": {"ionisation_energy": 8.53, "electron_affinity": 6.23}, "gap": 2.3}, "one-shot HSE06": {"top": {"ionisation_energy": 9.34, "electron_affinity": 6.03}, "bottom": {"ionisation_energy": 9.34, "electron_affinity": 6.03}, "gap": 3.31}, "HSE06": {"top": {"ionisation_energy": 9.3, "electron_affinity": 6.03}, "bottom": {"ionisation_energy": 9.3, "electron_affinity": 6.03}, "gap": 3.27}}, "the_crystal's_edges": {"r²SCAN+rVV10": {"top": {"ionisation_energy": 8.51, "electron_affinity": 6.46}, "bottom": {"ionisation_energy": 8.51, "electron_affinity": 6.46}, "gap": 2.04}, "one-shot HSE06": {"top": {"ionisation_energy": 9.38, "electron_affinity": 6.24}, "bottom": {"ionisation_energy": 9.38, "electron_affinity": 6.24}, "gap": 3.13}, "HSE06": {"top": {"ionisation_energy": 9.41, "electron_affinity": 6.26}, "bottom": {"ionisation_energy": 9.41, "electron_affinity": 6.26}, "gap": 3.15}}}, "r²SCAN+rVV10_structure": {"about": "Coordinations are Hoppe's effective ones, with their weighted bond lengths. An anion's charge is Bader's, with its hydrogens'. A face's anions are those down to 1.2 Å under its outer layer of cations.", "space_group_within_0.05_A": "Pmn2_1", "its_cut_leaves_two_like_faces": true, "the_crystal": {"coordination": 6.0, "bond_A": 2.05, "bader_charge_e": 2.61, "anions": ["4 O on 3 cations at 2.05 Å, -1.30 e"]}, "layers_of_cations_from_the_top": {"coordination": [4.9, 6.0, 6.0, 6.0, 6.0, 4.9], "bond_A": [2.035, 2.052, 2.052, 2.052, 2.052, 2.035], "bader_charge_e": [2.46, 2.6, 2.6, 2.6, 2.6, 2.46]}, "spacings_between_them_A": [2.453, 2.44, 2.441, 2.44, 2.453], "their_changes_from_the_crystal's_percent": [0.7, 0.2, 0.2, 0.2, 0.7], "each_face's_anions_and_any_foreign_ones_inside": {"top": ["1 O on 2 cations at 1.99 Å, -1.16 e", "1 O on 3 cations at 2.09 Å, -1.28 e"], "bottom": ["1 O on 2 cations at 1.99 Å, -1.16 e", "1 O on 3 cations at 2.09 Å, -1.28 e"]}, "cell_A": [[3.137, 0.0, 0.0], [0.0, 4.653, 0.0], [0.0, 0.0, 28.3]], "fractional_positions": {"O": "0.0006 0.3406 0.7525; 0.0006 0.7242 0.6867; 0.5005 0.2098 0.6597; 0.5004 0.7827 0.5980; 0.0004 0.2828 0.5745; 0.0003 0.6993 0.5116; 0.5003 0.1993 0.4884; 0.5002 0.7829 0.4255; 0.0002 0.2828 0.4020; 0.0002 0.7100 0.3403; 0.5001 0.2243 0.3133; 0.5001 0.8406 0.2475", "Sn": "0.5006 0.4798 0.7160; 0.0005 0.9919 0.6294; 0.5004 0.4914 0.5431; 0.0002 0.9914 0.4569; 0.5002 0.4919 0.3706; 0.0001 0.9799 0.2840"}}, "run_times": ["a crystal's r²SCAN+rVV10 relaxation in VASP, with steps from PET-MAD, 2 runs (6 atoms): 398 to 715 s each on 16 vCPUs (AMD EPYC, Intel Xeon).", "a search of the faces with the learned potential PET-MAD, 2 runs (18 atoms): 79 to 81 s each on 16 vCPUs (AMD EPYC).", "a film's r²SCAN+rVV10 relaxation in VASP, with steps from PET-MAD (18 atoms): 452 s on 16 vCPUs (AMD EPYC).", "a film's single points in VASP, in r²SCAN+rVV10, r²SCAN, PBEsol and the LDA, with Bader's charges by critic2 (18 atoms): 417 s on 16 vCPUs (AMD EPYC).", "a film's one-shot HSE06 single point in VASP, after one in r²SCAN+rVV10 (18 atoms): 519 s on 16 vCPUs (Intel Xeon).", "a film's HSE06 single point in VASP, after one in r²SCAN+rVV10 (18 atoms): 5,803 s on 32 vCPUs (Intel Xeon).", "a crystal's single points in VASP, in r²SCAN+rVV10, r²SCAN, PBEsol and the LDA, with Bader's charges by critic2, 2 runs (6 atoms): 162 to 243 s each on 8 vCPUs (AMD EPYC).", "a crystal's one-shot HSE06 single point in VASP, after one in r²SCAN+rVV10, 3 runs (6 atoms): 343 to 353 s each on 16 vCPUs (AMD EPYC).", "a crystal's HSE06 single point in VASP, after one in r²SCAN+rVV10, 3 runs (6 atoms): 7,604 to 9,553 s each on 32 vCPUs (AMD EPYC, Intel Xeon).", "a crystal's single points in VASP, in r²SCAN+rVV10, r²SCAN, PBEsol and the LDA, with Bader's charges by critic2 (6 atoms): 265 s on 16 vCPUs (Intel Xeon)."]}